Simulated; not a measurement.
{"formula": "CoMnO3", "space_group": "R-3", "property": "phonon spectrum", "method": {"name": "harmonic phonons by finite displacements in r²SCAN+U", "program": "The DFT code for the forces and phonopy 4.13 for the interpolation, with our own scripts for the force constants and sums", "known_error": "In our tests of r²SCAN on magnetic insulators, mostly with a U, the highest optical frequency at Γ, without any longitudinal shift, was typically 1% from the measured one and at worst 35% (17 crystals), and the entropy, which lacks the spins' part, up to 22% too low (4)."}, "notes": ["The force constants are from frozen waves at 4 distinct wavevectors, on a superlattice that is at least 9 Å across.", "The LO–TO splitting is from Born charges and ε∞ found by perturbation theory with PBEsol+U, on the crystal as relaxed in PBEsol+U, with a U of 3.32 eV on Co and 3.9 eV on Mn, so the longitudinal modes and the highest frequency are less sure than the rest.", "On a superlattice under 10 Å across the displacements may be off by 5% or more, since it has few of the long waves on which they rest.", "The sums over the modes are given whether or not the crystal survives to each temperature, and leave out anharmonicity, thermal expansion and the spins' part.", "The forces are those of its calculated ferrimagnetic order at 0 K.", "An instability between the calculated wavevectors could be missed, as could a weak one to a uniform strain.", "The Debye temperature is that of a Debye spectrum with the same mean frequency, and can lie far from the usual one, which rests on the sound waves.", "The dispersion's lines are in the reciprocal axes of the conventional cell, and run from Γ up to the wave that doubles the primitive cell. A point with * is interpolated, which is least sure for the lowest branches, and can make a real mode imaginary. At ζ = 0 the longitudinal modes have their shift for that direction. On a superlattice under 10 Å across, a low mode with * can be off by half or more, as one was in our test of HfVGe.", "Wavevectors q are in the reciprocal axes of the conventional cell.", "The remaining notes are on the crystal's structure and ground state.", "In our tests on oxides, the gap in r²SCAN with a U missed measured ones by 0.5 eV on average, and was about as often too wide as too narrow.", "r²SCAN+U can choose the wrong magnetic order, or give one to a crystal that really has none."], "values": {"has_imaginary_modes": false, "highest_frequency_cm-1": 698, "optical_frequencies_at_gamma_cm-1": [168, 228, 228, 235, 244, 244, 280, 309, 309, 389, 389, 408, 410, 410, 433, 503, 503, 506, 506, 541, 564, 564, 590, 614, 630, 630, 666], "frequencies_at_zone_boundary_cm-1": {"q = (0, 0, 3/2)": [103, 103, 153, 165, 165, 218, 224, 263, 263, 280, 328, 328, 381, 381, 401, 411, 411, 416, 491, 491, 511, 511, 541, 590, 590, 609, 609, 616, 653, 698], "q = (0, 1/2, 1)": [134, 155, 162, 174, 185, 193, 208, 233, 255, 284, 310, 335, 354, 376, 391, 400, 412, 428, 497, 497, 521, 523, 573, 577, 590, 612, 635, 639, 646, 656], "q = (1/2, 0, 1/2)": [135, 147, 148, 160, 184, 208, 240, 240, 245, 287, 297, 332, 345, 380, 390, 401, 413, 432, 491, 493, 516, 537, 562, 570, 580, 587, 642, 647, 652, 683]}, "dispersion_cm-1": {"(ζ, 0, 0)": {"ζ = 0": [0, 0, 0, 168, 228, 228, 235, 244, 246, 280, 309, 309, 389, 392, 408, 410, 410, 433, 503, 503, 506, 541, 555, 564, 590, 614, 630, 630, 648, 666], "ζ = 3/4*": [113, 127, 154, 172, 193, 199, 227, 243, 252, 273, 318, 327, 377, 386, 391, 396, 413, 426, 489, 504, 515, 536, 549, 571, 587, 603, 630, 633, 648, 678], "ζ = 3/2": [134, 155, 162, 174, 185, 193, 208, 233, 255, 284, 310, 335, 354, 376, 391, 400, 412, 428, 497, 497, 521, 523, 573, 577, 590, 612, 635, 639, 646, 656]}, "(ζ, ζ, 0)": {"ζ = 0": [0, 0, 0, 168, 228, 228, 235, 244, 246, 280, 309, 309, 389, 392, 408, 410, 410, 433, 503, 503, 506, 541, 555, 564, 590, 614, 630, 630, 648, 666], "ζ = 1/3*": [148, 149, 156, 181, 186, 204, 215, 223, 240, 300, 313, 321, 364, 373, 383, 408, 413, 427, 486, 495, 517, 532, 558, 565, 592, 601, 637, 650, 651, 671], "ζ = 1/2": [134, 155, 162, 174, 185, 193, 208, 233, 255, 284, 310, 335, 354, 376, 391, 400, 412, 428, 497, 497, 521, 523, 573, 577, 590, 612, 635, 639, 646, 656]}, "(0, 0, ζ)": {"ζ = 0": [0, 0, 0, 168, 228, 228, 244, 244, 280, 286, 309, 309, 389, 389, 408, 410, 410, 433, 503, 503, 506, 506, 541, 564, 564, 613, 630, 630, 660, 666], "ζ = 3/4*": [65, 65, 127, 162, 196, 196, 256, 256, 266, 285, 319, 319, 385, 385, 403, 411, 411, 426, 494, 494, 511, 511, 540, 574, 574, 616, 622, 622, 652, 686], "ζ = 3/2": [103, 103, 153, 165, 165, 218, 224, 263, 263, 280, 328, 328, 381, 381, 401, 411, 411, 416, 491, 491, 511, 511, 541, 590, 590, 609, 609, 616, 653, 698]}}, "density_of_states": {"bin_width_cm-1": 40, "percent_of_modes": [0, 1, 2, 7, 7, 9, 6, 4, 5, 9, 9, 0, 10, 5, 9, 7, 8, 0]}, "mean_frequency_cm-1": 398, "mean_frequency_by_element_cm-1": {"Co": 212, "Mn": 343, "O": 478}, "debye_temperature_of_the_mean_frequency_K": 763, "widest_gap_cm-1": 53, "branch_groups": [{"branches": 18, "range_cm-1": [0, 433], "kinetic_energy_percent": {"O": 40, "Co": 33, "Mn": 27}}, {"branches": 12, "range_cm-1": [486, 698], "kinetic_energy_percent": {"O": 89}}], "zero_point_energy_meV_per_atom": 73.9, "vibrational_free_energy_meV_per_atom": {"50 K": 74, "100 K": 73, "200 K": 67, "298 K": 54, "600 K": -19, "1000 K": -171}, "vibrational_entropy_J_per_K_mol_atoms": {"50 K": 0.5, "100 K": 2.7, "200 K": 9.2, "298 K": 15.5, "600 K": 30.2, "1000 K": 42.2}, "isochoric_heat_capacity_J_per_K_mol_atoms": {"50 K": 1.4, "100 K": 5.6, "200 K": 13.6, "298 K": 18.2, "600 K": 22.9, "1000 K": 24.2}, "isochoric_specific_heat_at_298_K_J_per_g_K": 0.562, "mean_on_site_force_constant_N_per_m": {"Co": 181, "Mn": 455, "O": 234}, "rms_displacement_along_one_axis_at_298_K_Å": {"Co": 0.066, "Mn": 0.054, "O": 0.068}, "rms_displacement_along_one_axis_at_0_K_Å": {"Co": 0.039, "Mn": 0.034, "O": 0.051}, "rms_displacement_by_axis_at_298_K_Å": {"Co": {"c": 0.072, "perpendicular to c": 0.063}, "Mn": {"c": 0.058, "perpendicular to c": 0.052}, "O": {"c": 0.071, "perpendicular to c": 0.066}}}, "structure": {"cell": {"a": 4.942, "c": 13.746}, "sites": [["Co", "6c", 0, 0, 0.139], ["Mn", "6c", 0, 0, 0.3421], ["O", "18f", 0.0167, 0.3729, 0.9229]], "relaxed_in": "r²SCAN+U (U = 2.3 eV on Co and 1.7 eV on Mn)", "starting_structure": "a calculated one from the Materials Project"}, "ground_state": {"method": "r²SCAN+U", "program": "dft", "energy_above_hull_meV_per_atom": 0, "magnetic_order": "ferrimagnetic"}, "notes_on_the_results": {"notes": ["The optical frequencies at Γ are without the shift of the longitudinal modes, which takes none above the highest.", "The zone's boundary is listed only where a wave doubles the cell. The softest mode there has 50% of its kinetic energy on Mn, 32% on O and 18% on Co, and moves the atoms mostly perpendicular to c. Mn moves furthest."]}, "run_times": {"this_property": ["r²SCAN+U single point, 48 runs (spin-polarised): from 15 s (10 atoms, 288 k-points) to 60 s (20 atoms, 144 k-points) on 16 vCPUs (AMD EPYC), summing to 33 min.", "PBEsol+U single point, 5 runs (10 atoms, spin-polarised): from 7 s (4×4×4 k-mesh, light settings) to 23 s (432 k-points) on 4 vCPUs (AMD EPYC), summing to 56 s.", "PBEsol+U search for the lowest filling of the orbitals, 2 runs (10 atoms, 3×3×3 k-mesh, spin-polarised, light settings): 4 to 13 s each on 4 vCPUs (AMD EPYC).", "PBEsol+U relaxation (10 atoms, 100 k-points, spin-polarised, 6 steps): 15 s on 4 vCPUs (AMD EPYC).", "PBEsol+U single point with band energies (10 atoms, 432 k-points, bands at 142 k-points, spin-polarised): 10 s on 16 vCPUs (AMD EPYC).", "PBEsol+U single point with band energies, 2 runs (10 atoms, 432 k-points, spin-polarised): 18 s (bands at 57 k-points) and 19 s (bands at 38 k-points) on 4 vCPUs (AMD EPYC).", "PBEsol+U DFPT permittivity and Born charges with their ground state (10 atoms, 245 k-points, 384-point k-mesh for the field's response in a reduced basis, 2,240-point k-mesh for the sum of the electric susceptibility, spin-polarised): 4.5 min on 16 vCPUs (AMD EPYC).", "phonopy, phonon spectrum and thermal properties from given force constants (10 atoms): 5 s on 4 vCPUs (AMD EPYC).", "phonopy, phonon density of states from given force constants (10 atoms): 3 s on 4 vCPUs (AMD EPYC).", "phonopy, phonon dispersion from given force constants (10 atoms): 2 s on 4 vCPUs (AMD EPYC).", "Together these used 10 vCPU-hours."]}}